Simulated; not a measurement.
{"material": "amorphous Si₆₁Mg₂₈Al₁₁ oxide", "nominal_atomic_percent": {"Al": 4.13, "Mg": 10.51, "O": 62.48, "Si": 22.89}, "how_its_cells_were_made": "The learned potential PET-MAD-S 1.6 cooled 6 melts of about 100 atoms (starting temperature 3400 to 4400 K) at 76 to 96 K/ps, with its pressure corrected to DFT's, to 45% of their starting temperature, and then to 300 K in a few ps. VASP, in r²SCAN+rVV10 without spin, then relaxed each glass's atoms and volume at 0 K. Springs kept the hot anions from pairing. So fast a quench leaves more disorder than a real glass has, and the composition may really crystallise or unmix.", "cell": "Number 2 of 6. One cell's values scatter about the glass's.", "atoms_in_the_cell": {"Al": 4, "Mg": 10, "O": 62, "Si": 23}, "structure": {"method": "A learned potential's quench, last relaxed in r²SCAN+rVV10 by our DFT code.", "cubic_cell_side_angstrom": 10.736, "positions_angstrom": {"Al": [[6.83, 5.4, 8.21], [10.64, 7.6, 8.65], [8.14, 2.97, 6.44], [8.46, 5.9, 5.61]], "Mg": [[10.52, 1.55, 1.5], [2.03, 3.18, 2.34], [6.8, 0.36, 3.21], [1.27, 10.73, 6.52], [2.76, 8.6, 7.79], [9.18, 3.94, 2.96], [3.84, 1.31, 4.24], [5.88, 4.56, 0.03], [1.35, 10.44, 9.53], [4.73, 2.05, 10.17]], "O": [[2.8, 10.62, 8.15], [2.69, 9.52, 1.73], [9.19, 5.65, 1.34], [4.17, 3.11, 3.63], [0.63, 3.3, 0.86], [0.17, 2.63, 3.19], [6.04, 6.62, 7.26], [5.18, 0.15, 7.23], [7.9, 5.27, 3.99], [9.57, 4.4, 9.86], [5.43, 4.41, 8.79], [7.83, 9.32, 2.63], [7.83, 4.72, 6.89], [2.54, 5.52, 10.26], [5.54, 6.26, 4.49], [3.49, 8.19, 3.79], [7.46, 10.01, 6.44], [1.01, 6.73, 1.21], [1.12, 3.56, 9.03], [9.27, 3.28, 5.07], [0.12, 1.15, 5.27], [3.81, 0.58, 0.15], [8.41, 10.67, 9.19], [6.67, 2.73, 10.47], [9.6, 7.12, 10.0], [9.01, 2.13, 7.64], [5.55, 0.26, 4.66], [4.4, 3.41, 0.83], [3.67, 7.15, 1.26], [6.78, 6.96, 2.19], [3.8, 7.2, 6.24], [6.73, 1.99, 6.25], [0.11, 0.29, 8.1], [4.09, 2.37, 8.1], [9.96, 7.85, 2.66], [10.16, 5.92, 5.81], [6.18, 2.06, 2.25], [9.52, 9.68, 0.65], [7.98, 7.57, 5.52], [7.41, 0.44, 0.84], [7.37, 5.67, 9.92], [9.78, 9.57, 5.39], [2.71, 1.27, 2.58], [9.97, 1.83, 10.03], [2.03, 8.95, 5.96], [4.83, 4.53, 6.26], [8.32, 0.86, 4.26], [1.08, 3.9, 5.24], [10.25, 10.5, 2.98], [0.77, 6.12, 8.26], [9.39, 8.31, 7.62], [2.64, 4.97, 2.24], [6.01, 4.64, 2.28], [2.97, 4.8, 7.83], [2.94, 1.17, 5.96], [8.68, 2.59, 1.65], [1.2, 0.5, 0.56], [10.67, 5.39, 3.33], [1.8, 6.49, 4.78], [5.28, 9.1, 2.11], [1.29, 8.59, 9.01], [7.12, 8.75, 0.16]], "Si": [[2.71, 7.77, 5.12], [7.32, 2.06, 1.02], [0.6, 5.45, 4.88], [8.94, 5.76, 10.42], [8.61, 8.82, 6.32], [9.7, 0.18, 4.51], [1.77, 5.06, 8.88], [6.34, 0.42, 6.09], [9.46, 9.3, 2.23], [3.75, 8.46, 2.22], [3.75, 0.9, 7.32], [8.11, 10.04, 10.62], [6.71, 8.48, 1.72], [10.72, 3.3, 10.15], [9.54, 1.04, 8.64], [0.03, 2.73, 4.78], [10.45, 6.43, 2.09], [5.01, 3.29, 2.33], [6.54, 5.8, 3.31], [2.48, 6.0, 1.08], [4.31, 3.97, 7.7], [2.66, 0.35, 1.24], [5.08, 6.16, 6.06]]}}, "density": {"method": "The volume that VASP's r²SCAN+rVV10 gave after the learned potential's quench.", "known_error": "It was 4% from the measured density (root mean square) in 45 oxide glasses and dense films.", "g_per_cm3": 2.67}, "thermal_conductivity": {"method": "Calculated by the harmonic theory of Allen and Feldman, in r²SCAN+rVV10 without spin, by our plane-wave PAW DFT code. That relaxed the cell's atoms again at its volume, to 0.003 eV/Å, and found its force constants by perturbation theory, at 500 eV and Γ. They were interpolated to 4×4×4 wavevectors, with the long-ranged forces of the Born charges. A mode's diffusivity sums its couplings to the others by the heat flux, and we gave that sum's delta function a Gaussian's standard deviation of 1.5 meV, which is four spacings of the lower half of the modes. The modes have Bose–Einstein statistics, and the structure is frozen at every temperature. Anharmonicity, the long free paths of sound waves, any electrons' heat and a film's interfaces are left out.", "known_error": "It usually reads low, and it failed its check on films. For about 55 bulk oxide glasses at room temperature, it gave a median 0.8 of the measured value, and 0.65 to 1.1 for eight in ten. About a quarter of those were measured as diffusivities, which we multiplied by our own heat capacities. For 19 oxide and nitride films the median was 0.8 too, but that range was 0.5 to 1.6, and it predicted the changes between one laboratory's films no better than assuming none. In–Zn and In–Ga–Zn oxides read 0.45 to 0.75, and no oxide of Hf or Zr could be checked. Other temperatures are nearly unchecked, and the cold values can be much lower still, as Si₃N₄'s was at 100 K.", "at_300_k_w_per_m_k": 1.02, "along_x_y_and_z_at_300_k_w_per_m_k": [0.995, 1.16, 0.913], "by_temperature_w_per_m_k": {"100 K": 0.491, "150 K": 0.701, "200 K": 0.845, "250 K": 0.947, "300 K": 1.02, "400 K": 1.12, "500 K": 1.18, "600 K": 1.22}}, "dielectric_response": {"method": "Perturbation theory in r²SCAN+rVV10 by our DFT code, on a shifted 2×2×2 mesh, with the ions' part from the harmonic modes at Γ. One soft mode can dominate that part in a cell.", "known_error": "These weren't themselves checked against measurements. In 356 oxide cells both constants were a median 2% above those of a method in VASP, whose static constant erred by about 25% against measured oxides. That one was 1.6 to 1.8 times too high for five of nine films with much La or Zr, and only 0.4 to 0.6 of the four highest measured constants, those of Nb₂O₅, SrTa₂O₆, LaLuO₃ and a bismuth borate.", "electronic_dielectric_constant": 2.47, "static_dielectric_constant": 6.0, "mean_born_charges_e": {"Al": 2.71, "Mg": 2.04, "O": -1.67, "Si": 3.15}}, "run_times": ["r²SCAN+rVV10 relaxation, perturbation theory with a field and Allen–Feldman sums in our DFT code (99 atoms): 373 s on 16 vCPUs (AMD EPYC)."]}